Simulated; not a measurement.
{"formula": "Sc4MgZnAl2", "space_group": "R-3m", "property": "electric field gradients and quadrupole couplings", "method": {"name": "r²SCAN", "program": "dft", "known_error": "In our tests on 74 crystals, 83 quadrupole couplings of various elements lay typically 10% from the measured ones, and within 25% four times in five, though small ones can be far off."}, "notes": ["The gradients are for atoms at rest. Vzz is the tensor's principal value of largest size. A coupling is the size of eQVzz/h, for the isotope's tabulated quadrupole moment Q (Stone, IAEA, INDC(NDS)-0833, 2021). A site's number counts its element's sites in the structure's order."], "caution": "Some of these results are doubtful; see the notes after them.", "values": {"sites": {"Sc1": {"Vzz_1e21_V_per_m2": 0.29, "asymmetry": 0.0, "isotope": "45Sc", "quadrupole_coupling_size_MHz": 1.55, "highest_NQR_line_MHz": 0.332}, "Sc2": {"Vzz_1e21_V_per_m2": -0.52, "asymmetry": 0.0, "isotope": "45Sc", "quadrupole_coupling_size_MHz": 2.75, "highest_NQR_line_MHz": 0.59}, "Mg": {"Vzz_1e21_V_per_m2": -0.31, "asymmetry": 0.0, "isotope": "25Mg", "quadrupole_coupling_size_MHz": 1.48, "highest_NQR_line_MHz": 0.445}, "Zn": {"Vzz_1e21_V_per_m2": 0.75, "asymmetry": 0.0, "isotope": "67Zn", "quadrupole_coupling_size_MHz": 2.22, "highest_NQR_line_MHz": 0.666}, "Al": {"Vzz_1e21_V_per_m2": 0.17, "asymmetry": 0.0, "Vzz_axis": "along c (towards a neighbouring Sc)", "isotope": "27Al", "quadrupole_coupling_size_MHz": 0.598, "highest_NQR_line_MHz": 0.179}}}, "structure": {"cell": {"a": 4.824, "c": 23.652}, "sites": [["Sc", "6c", 0, 0, 0.1294], ["Sc", "6c", 0, 0, 0.3802], ["Mg", "3a", 0, 0, 0], ["Zn", "3b", 0, 0, 0.5], ["Al", "6c", 0, 0, 0.2546]], "relaxed_in": "r²SCAN", "starting_structure": "a calculated one from the Alexandria database"}, "ground_state": {"method": "r²SCAN", "program": "dft", "energy_above_hull_meV_per_atom": 0, "magnetic_order": "none"}, "notes_on_the_results": {"notes": ["By Löwdin's projections, Al's p orbital along the axis of Vzz holds 1.03 electrons, and the two across it 1.04 each on average. These counts move charge from anions to cations, so they compare only between sites with like neighbours, and to about 0.03 electron. In our tests an imbalance of under 0.2 electron followed the gradient poorly.", "At Sc1, Sc2, Mg and Zn, a coarser mesh of k-points may change the gradient by up to a quarter, or by 0.04 × 10²¹ V/m² where it is small."]}, "run_times": {"this_property": ["r²SCAN single point with electric field gradients, 2 runs (8 atoms): 7 s (1,323 k-points) and 13 s (2,916 k-points) on 16 vCPUs (AMD EPYC).", "r²SCAN single point (8 atoms, 500 k-points): 12 s on 4 vCPUs (AMD EPYC).", "Together these used 6.1 vCPU-minutes."]}}